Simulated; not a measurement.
{"formula": "Rb2KHfOF5", "space_group": "I4mm", "property": "relaxed structure and formation energy", "method": {"name": "r²SCAN", "program": "dft", "known_error": "On oxides and halides in our tests, it missed measured formation enthalpies by 0.07 eV per atom and volumes by 1% on average. Its competing phases and elements may have used any of our builds. Put on one zero, their energies agreed within 0.13 meV per atom in nine of ten, but about one magnetic run in fifty ended in another state."}, "notes": ["A learned potential took the relaxation's first steps, and DFT finished it. No distortion of lower symmetry was looked for, except any that an order of spins or orbitals brings, so the crystal may be unstable against one.", "The values with spin–orbit coupling rest on a further run, with no atom moved. All the others leave it out.", "The hull is built from a list of measured and predicted phases of these elements, in the same method. Most of those were relaxed by a learned potential and then loosely by DFT, which in a few left the potential's cell as it was.", "In our tests the cohesive energies of 22 transition metals missed by 0.4 eV per atom on average, and a compound carries its elements' errors in proportion.", "A label such as F1 counts that element's sites, in the structure's order.", "Our list of phases has no other structure of this formula, so none was compared.", "The gap of a halide in r²SCAN is typically 25 to 35% too narrow, by our tests."], "structure": {"cell": {"a": 6.41, "c": 9.229}, "sites": [["Rb", "4b", 0, 0.5, 0], ["K", "2a", 0, 0, 0.2353], ["Hf", "2a", 0, 0, 0.7519], ["O", "2a", 0, 0, 0.9542], ["F", "2a", 0, 0, 0.5143], ["F", "8c", 0.2231, 0.2231, 0.7237]], "relaxed_in": "r²SCAN", "before_relaxation": {"source": "a calculated one from the Alexandria database", "space_group": "I4mm", "cell": {"a": 6.501, "c": 9.373}, "sites": [["Rb", "4b", 0, 0.5, 0], ["K", "2a", 0, 0, 0.2352], ["Hf", "2a", 0, 0, 0.7532], ["O", "2a", 0, 0, 0.9541], ["F", "2a", 0, 0, 0.5171], ["F", "8c", 0.2215, 0.2215, 0.7271]]}}, "values": {"formation_energy_eV_per_atom": -3.361, "energy_above_hull_meV_per_atom": 38, "cohesive_energy_eV_per_atom": 4.96, "band_gap_eV": 5.11, "gap_is_direct": true, "least_direct_gap_eV": 5.11, "density_g_per_cm3": 4.37, "volume_Å3_per_atom": 18.96, "magnetic_order": "none", "formation_energy_with_spin_orbit_eV_per_atom": -3.36, "band_gap_with_spin_orbit_eV": 5.08, "least_direct_gap_with_spin_orbit_eV": 5.08, "dimensions_of_bonding": 3, "is_polar": true, "nearest_neighbours_Å": {"Hf–O": 1.87, "Hf–F": 2.04, "K–F": 2.51, "Rb–F": 3.08}, "neighbours": {"Rb": "10 F (4 at 3.08, 2 at 3.21 and 4 at 3.42 Å) and 2 O at 3.23 Å [RbF₁₀O₂ cuboctahedron]", "K": "5 F (4 at 2.51 and 1 at 2.58 Å) and 1 O at 2.59 Å [KF₅O octahedron]", "Hf": "1 O at 1.87 Å and 5 F (4 at 2.04 and 1 at 2.19 Å) [HfOF₅ octahedron, uneven bonds, angles 83 to 97°]", "O": "1 Hf at 1.87 Å, 1 K at 2.59 Å and 4 Rb at 3.23 Å", "F1": "1 Hf at 2.19 Å, 1 K at 2.58 Å and 4 Rb at 3.21 Å", "F2": "1 Hf at 2.04 Å, 1 K at 2.51 Å and 4 Rb (2 at 3.08 and 2 at 3.42 Å)"}, "shortest_distances_of_other_pairs_Å": {"Rb–K": 3.87, "Rb–Hf": 3.94}, "lowest_mixture_of_other_formulas": [{"formula": "K3HfF7", "space_group": "I4_1/a", "share_of_atoms": 0.367, "formation_energy_eV_per_atom": -3.59, "structure_is_by_analogy": true}, {"formula": "RbF", "space_group": "Fm-3m", "share_of_atoms": 0.3, "formation_energy_eV_per_atom": -2.87, "structure_is_from": "the Materials Project"}, {"formula": "Rb3HfF7", "space_group": "Cm", "share_of_atoms": 0.183, "formation_energy_eV_per_atom": -3.553, "structure_is_by_analogy": true}, {"formula": "HfO2", "space_group": "P2_1/c", "share_of_atoms": 0.15, "formation_energy_eV_per_atom": -3.802, "structure_is_from": "the Materials Project"}], "energy_above_that_mixture_meV_per_atom": 38}, "notes_on_the_results": {"notes": ["The formation energy is relative to bcc Rb, bcc K, hcp Hf, O₂ molecules and F₂ molecules.", "No moments survive from a start with parallel spins.", "The band gap is direct, at Γ."]}, "run_times": {"relaxation_and_ground_state": ["The learned potential PET-MAD, first guess at the structure, which DFT may not use (10 atoms): 11 s on 4 vCPUs (Intel Xeon).", "r²SCAN single point, 3 runs (10 atoms): from 6 s (3×3×3 k-mesh) to 14 s (200 k-points) on 4 vCPUs (Intel Xeon), summing to 32 s.", "r²SCAN relaxation (10 atoms, 75 k-points, 5 steps): 13 s on 4 vCPUs (Intel Xeon).", "r²SCAN single point with band energies, 2 runs (10 atoms, 75 k-points): 9 s (bands at 3 k-points) and 26 s (bands at 59 k-points) on 4 vCPUs (Intel Xeon).", "r²SCAN+SOC single point with band energies (10 atoms, 3×3×3 k-mesh, bands at 9 k-points): 15 s on 4 vCPUs (Intel Xeon).", "Together these used 7.1 vCPU-minutes."]}}